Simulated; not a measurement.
{"material": "perovskite KNbO₃, as a (111) film at −2% biaxial strain", "wanted": "its permittivity, soft modes and gap, as a capacitor's dielectric", "series": ["perovskite KNbO₃, as a (hkl) film at −2% biaxial strain: the film's plane changes", "perovskite KMO₃, as a (111) film at −2% biaxial strain: M changes", "perovskite KNbO₃, as a (111) film under biaxial strain: the strain changes"], "method": "Plane-wave PAW DFT in VASP 6.6.1 (a patched build, r10), at 0 K and without spin, in a neutral periodic cell, K₄Nb₄O₁₂. It has a cutoff of 600 eV, mostly the GW potentials, a correction for Pulay stress, and 16 k-points, moved a quarter of a step off Γ. The learned potential PET-MAD searched for distortions from 33 shaken starts, and PBEsol relaxed its lowest 3 minima and went on from the lowest. Each functional relaxed the atoms and the lattice itself, and went on downhill wherever a vibration at Γ was unstable, alone or with a strain, whose stiffness was taken from the learned potential. So only distortions with this cell's period were tried. The film is a bulk cell with no surfaces, which can stretch and shear out of its plane. Its strain is counted from the stress-free cell's lattice in the same functional, made cubic at its own volume, and is positive in tension. Force constants are by central differences: along all 57 directions in PBEsol, and along the soft and polar ones (11 in r²SCAN+rVV10 and 10 in the LDA) in the others, with PBEsol's between the rest. Optical permittivities and Born charges are by perturbation theory, which VASP doesn't have for meta-GGAs. So each permittivity that is labelled r²SCAN+rVV10 has that functional's structure and forces, but PBEsol's optical part and Born charges on that structure. For fields of 1 MV/cm, the atoms are relaxed at fixed strain under the field's forces on their zero-field Born charges, with the symmetry that the field leaves. Gaps are on a finer mesh through Γ. A hybrid's is for the r²SCAN+rVV10 structure, as PBEsol's gap there plus the hybrid's change from it on a coarse mesh. The dielectric-dependent hybrid is PBE0 with its share of exact exchange set to 1 over PBEsol's mean optical permittivity there.", "definitions": "Permittivities are relative and at fixed strain, for one domain with classical ions at 0 K, and have no part from moving walls, hopping defects or carriers. a, b and c are the conventional axes of the ideal perovskite structure, as this cell deforms them. Where it shears them, values along a, b and c are along the three perpendicular directions that lie nearest to them. A mean is a third of the trace. A numerical range is for every force constant being 0.1 eV/Å² stiffer or softer, and a permittivity is given as over a value where a direction that carries a dipole is too flat to resolve. The permittivity between two fields is the change in electric displacement over the change in field, each applied to the relaxed cell. An axis's soft mode is the lowest transverse vibration that gives at least a tenth of the ions' permittivity along it, or else the one that gives most. Where several give about a tenth, a slight change in the forces can change which that is. Even with no strain, a film's plane can split equal vibrations, and so their share. A negative frequency is an imaginary one. A polar distortion is one that allows a polarisation which the ions on their ideal sites wouldn't, and may be only a dopant's off-centring. Shifts are from the nearest ideal sites, less the anions' mean shift. Their polarisation has no part from the electrons, and includes that of the atoms that move around a dopant or vacancy, which isn't ferroelectricity. Space groups hold within 0.012 Å, and coordinations are Hoppe's effective ones. A cell's framework is the bonds of the cations on Nb's sites, up to 1.3 times each one's mean length. The cell counts as its phase while it keeps most of the ideal framework's bonds, gains few others, and keeps roughly its shape, so it may be tilted, distorted, or rebuilt around a dopant.", "known_errors": ["Against measurements, where the first method is judged by marks that were set beforehand. In these checks alone, a cell with any polar distortion counts as having a 1/ε of 0, since none of the measured crystals is ferroelectric.", "1/ε of titanates and KTaO₃ at room temperature, in r²SCAN+rVV10, PBEsol and the LDA: 5 values are off by a mean 46%, 61% and 32%, or with signs −43%, −61% and −12% (mark 20%). That misses. Scored again afterwards, with each polar cell's own permittivity: 5 values are off by a mean 36%, 42% and 32%, or with signs −33%, −41% and −12%.", "1/ε of rutile, titanates and BaZrO₃ under 50 K, in r²SCAN+rVV10, PBEsol and the LDA: 6 values are off by a mean 32%, 49% and 31%, or with signs −27%, −49% and −2.7% (mark 20%). That misses.", "1/ε between undoped oxides or their axes, in r²SCAN+rVV10, PBEsol and the LDA: 20 changes are off by 23%, 24% and 26% of their mean size (mark 50%); the sign is right in 20, 20 and 20 of 20 (mark 80%). That passes. Scored again afterwards, with each polar cell's own permittivity: 20 changes are off by 24%, 26% and 26% of their mean size; the sign is right in 20, 19 and 20 of 20.", "Whether a crystal, alloy or strained film is ferroelectric when cold, in r²SCAN+rVV10, PBEsol and the LDA: it's right in 17, 15 and 17 of 19 (mark 80%). That passes.", "Anatase's soft mode under strain, with no measurement on strained rutile, in r²SCAN+rVV10, PBEsol and the LDA: 3 changes are off by 113%, 121% and 62% of their mean size (mark 50%); the sign is right in 3, 3 and 3 of 3 (mark 100%). That misses.", "SrTiO₃'s permittivity between ±1 MV/cm at room temperature, from a fit that is probably extrapolated, and which of two directions in rutile a field lowers more, in r²SCAN+rVV10, PBEsol and the LDA: 1 value is off by 39%, 54% and 17%, or with signs 39%, 54% and 17% (mark 30%); the sign is right in 1, 1 and 1 of 1 (mark 100%). That misses.", "Undoped oxides' soft modes at room temperature, in r²SCAN+rVV10, PBEsol and the LDA: 11 values are off by a mean 17%, 27% and 15%, or with signs −14%, −27% and −9% (mark 15%). That misses.", "Lattice constants from rutile to RuO₂, IrO₂ and SnO₂, in r²SCAN+rVV10, PBEsol and the LDA: 6 changes are off by 10%, 17% and 16% of their mean size (mark 20%); the sign is right in 6, 6 and 6 of 6 (mark 100%). That passes.", "Undoped oxides' lattice constants at room temperature, in r²SCAN+rVV10, PBEsol and the LDA: 12 values are off by a mean 0.2%, 0.3% and 1.2%, or with signs −0.2%, −0.3% and −1.2% (mark 0.5%). That passes.", "Undoped oxides' optical permittivity, which for the first method is PBEsol's on its structure, in r²SCAN+rVV10, PBEsol and the LDA: 7 values are off by a mean 15%, 16% and 15%, or with signs 15%, 16% and 15% (mark 10%). That misses.", "Undoped oxides' gaps, mostly optical ones, in HSE06, the dielectric-dependent hybrid, r²SCAN+rVV10, PBEsol and the LDA: 18 values are off by a mean 8%, 6%, 29%, 42% and 40%, or with signs −2.6%, 3.0%, −29%, −42% and −40% (mark 10%); 11 changes are off by 38%, 20%, 38%, 48% and 43% of their mean size (mark 50%); the sign is right in 10, 11, 10, 9 and 10 of 11 (mark 80%). That passes.", "A ferroelectric cell's permittivity is that of one frozen domain. So a dopant or strain that makes it more polar can lower it here, and yet raise it at room temperature, by bringing the Curie point nearer. No such permittivity has a check against measurements.", "A finer k-mesh moved a soft mode's force constant by up to 0.1 eV/Å² in rutile, anatase and SrTiO₃, which is about 3% of a permittivity of 100, and 30% of one of 1,000. Equivalent axes can differ by as much. Four cases were repeated whole on finer meshes, which moved their gaps by under 1%.", "In the first 63 repeats in Quantum ESPRESSO, with other potentials, PBEsol's 1/ε differed by a median 3%. Soft crystals differed more: KTaO₃'s permittivity was about 330 here and 2,500 there, and BaO's 109 and 75.", "The learned potential slightly favours polar forms. Of the first 135 cells that were searched again from another seed, two ended lower, by 1 and 4 meV per formula unit. "], "doubts": ["Some of these results are doubtful; see the notes after them."], "static_permittivity_normal_to_the_film": {"r²SCAN+rVV10": 38.7, "PBEsol": 42.8, "LDA": 73.5}, "static_permittivity_along_a_b_c": {"r²SCAN+rVV10": [51.6, 51.6, 51.6], "PBEsol": [56.1, 56.1, 56.1], "LDA": [95.4, 95.4, 95.4]}, "mean_static_permittivity": {"r²SCAN+rVV10": 51.6, "PBEsol": 56.1, "LDA": 95.4}, "principal_static_permittivities": {"r²SCAN+rVV10": [38.7, 58.1, 58.1], "PBEsol": [42.8, 62.8, 62.8], "LDA": [73.5, 106, 106]}, "optical_permittivity_along_a_b_c": {"PBEsol on the r²SCAN+rVV10 structure": [5.67, 5.67, 5.67], "PBEsol": [5.71, 5.71, 5.71], "LDA": [5.94, 5.94, 5.94]}, "normal to the film": {"static_permittivity's_numerical_range": {"r²SCAN+rVV10": [38.2, 39.3], "PBEsol": [42.1, 43.5], "LDA": [71.7, 75.5]}, "permittivity_between_fields_of_±1_MV_per_cm": {"r²SCAN+rVV10": 39.4, "PBEsol": 43.6, "LDA": 380}, "polarisation_gained_in_each_field_uC_per_cm2": {"r²SCAN+rVV10": [3.69, 3.11], "PBEsol": [4.16, 3.38], "LDA": [61.82, 5.34]}, "energy_stored_in_each_field_J_per_cm3": {"r²SCAN+rVV10": [1.91, 1.55], "PBEsol": [2.17, 1.63], "LDA": [2.67, 2.51]}}, "soft_mode_along_a_b_c_per_cm": {"r²SCAN+rVV10": [187, 187, 187], "PBEsol": [181, 181, 181], "LDA": [140, 140, 140]}, "its_share_of_the_ions'_permittivity": {"r²SCAN+rVV10": [0.52, 0.52, 0.52], "PBEsol": [0.49, 0.49, 0.49], "LDA": [0.69, 0.69, 0.69]}, "the_cell's_lowest_and_highest_optical_vibration_per_cm": {"PBEsol": [107, 914]}, "gap_eV": {"r²SCAN+rVV10": 2.5, "PBEsol": 2.04, "LDA": 1.82, "HSE06": 3.45, "dielectric-dependent hybrid": 3.58}, "dielectric-dependent_hybrid's_share_of_exact_exchange": 0.176, "space_group": {"r²SCAN+rVV10": "R3m, with a polar distortion", "PBEsol": "R3m, with a polar distortion", "LDA": "R3m, with a polar distortion"}, "a_b_c_A": {"r²SCAN+rVV10": [3.974, 3.974, 3.974], "PBEsol": [3.972, 3.972, 3.972], "LDA": [3.934, 3.934, 3.933]}, "angles_deg": {"r²SCAN+rVV10": [88.7, 88.7, 88.7], "PBEsol": [88.6, 88.6, 88.6], "LDA": [88.6, 88.6, 88.6]}, "volume_per_formula_unit_A3": {"r²SCAN+rVV10": 62.69, "PBEsol": 62.61, "LDA": 60.82}, "mean_polar_shift_of_Nb_along_a_b_c_A": {"r²SCAN+rVV10": [-0.096, -0.096, -0.096], "PBEsol": [-0.093, -0.093, -0.093], "LDA": [-0.072, -0.072, -0.068]}, "polarisation_of_the_ions'_shifts_by_formal_charges_uC_per_cm2": {"r²SCAN+rVV10": 23.7, "PBEsol": 23.1, "LDA": 18.2}, "mean_angle_at_the_anions_that_join_octahedra_deg": {"r²SCAN+rVV10": 172.1, "PBEsol": 172.2, "LDA": 173.9}, "as_a_film": {"normal_along_a_b_c": [0.58, 0.58, 0.58], "mean_stress_in_the_plane_GPa": {"r²SCAN+rVV10": -6.3, "PBEsol": -6.0, "LDA": -6.7}, "energy_over_the_stress-free_cell_meV_per_formula_unit": {"r²SCAN+rVV10": 46.6, "PBEsol": 44.4, "LDA": 50.0}}, "what_explains_them_in_r²SCAN+rVV10": {"by_element": {"K": {"mean_bond_A": 2.801, "shortest_bond_A": 2.762, "coordination": 11.8, "largest_shift_A": 0.09, "mean_PBEsol_born_charge_along_a_b_c_e": [1.16, 1.16, 1.16]}, "Nb": {"mean_bond_A": 1.964, "shortest_bond_A": 1.898, "coordination": 5.6, "largest_shift_A": 0.17, "mean_PBEsol_born_charge_along_a_b_c_e": [8.28, 8.28, 8.28]}, "O": {"largest_shift_A": 0.01, "mean_PBEsol_born_charge_along_a_b_c_e": [-3.15, -3.15, -3.15]}}, "framework's_bonds": {"ideal": 24, "lost": 0, "new": 0}, "valence_edge": {"over_the_mean_potential_at_the_oxygen_cores_eV": 122.28, "elements'_shares": {"O": 1.0}}, "conduction_edge": {"over_the_mean_potential_at_the_oxygen_cores_eV": 124.77, "elements'_shares": {"Nb": 0.85, "O": 0.13}}}, "changes": {"from": "perovskite KNbO₃, as a (111) film at 0% biaxial strain", "1000 over the static permittivity normal to the film": {"r²SCAN+rVV10": 5.3, "PBEsol": 4.3, "LDA": 2.5, "methods_agree_on_the_sign": "yes"}, "1000 over the mean static permittivity": {"r²SCAN+rVV10": -3.8, "PBEsol": -3.8, "LDA": -2.1, "methods_agree_on_the_sign": "yes"}, "the permittivity between fields of ±1 MV/cm normal to the film": {"r²SCAN+rVV10": -11.1, "PBEsol": -11.0, "LDA": 183.0, "methods_agree_on_the_sign": "no"}, "the gap, in eV": {"r²SCAN+rVV10": -0.07, "PBEsol": -0.08, "LDA": -0.09, "HSE06": -0.08, "dielectric-dependent hybrid": -0.12, "methods_agree_on_the_sign": "yes"}}, "r²SCAN+rVV10_structure": {"cell_A": [[4.019, 4.019, 0.093], [3.927, -3.927, 0.0], [-0.092, -0.092, -7.946]], "fractional_positions": {"K": "0.9940 0.0000 0.5030; 0.9940 0.0000 0.0030; 0.4940 0.5000 0.5030; 0.4940 0.5000 0.0030", "Nb": "0.9838 0.5000 0.7581; 0.9838 0.5000 0.2581; 0.4838 0.0000 0.7581; 0.4838 0.0000 0.2581", "O": "0.0080 0.5000 0.4969; 0.0080 0.5000 0.9969; 0.2571 0.2509 0.7460; 0.5080 0.0000 0.4969; 0.2571 0.2509 0.2460; 0.5080 0.0000 0.9969; 0.2571 0.7491 0.7460; 0.2571 0.7491 0.2460; 0.7571 0.2491 0.7460; 0.7571 0.7509 0.7460; 0.7571 0.2491 0.2460; 0.7571 0.7509 0.2460"}}, "notes_on_the_results": {"doubts": ["In the LDA a field of 1 MV/cm seems to switch the cell to another polarisation or form, which may even lie slightly lower, so the permittivity between the fields includes that jump, and may not be reversible.", "In r²SCAN+rVV10, PBEsol and the LDA the cell is polar, so its permittivity may be a frozen ferroelectric's, and far from that at room temperature."]}, "run_times": ["a search with the learned potential PET-MAD, 2 runs (20 atoms): 75 to 110 s each on 16 vCPUs (AMD EPYC).", "PBEsol relaxation in VASP, 11 runs (20 atoms): 113 to 1,217 s each on 16 vCPUs (AMD EPYC, Intel Xeon).", "PBEsol forces on displaced atoms in VASP, 4 runs (20 atoms): 446 to 854 s each on 16 vCPUs (AMD EPYC, Intel Xeon).", "r²SCAN+rVV10 relaxation in VASP, 3 runs (20 atoms): 540 to 1,376 s each on 16 vCPUs (AMD EPYC, Intel Xeon).", "PBEsol permittivity and Born charges by perturbation theory in VASP, 4 runs (20 atoms): 517 to 769 s each on 16 vCPUs (AMD EPYC, Intel Xeon).", "r²SCAN+rVV10 forces on displaced atoms in VASP, 5 runs (20 atoms): 447 to 906 s each on 16 vCPUs (AMD EPYC, Intel Xeon).", "r²SCAN+rVV10 relaxation under constant forces in VASP, 4 runs (20 atoms): 735 to 1,046 s each on 16 vCPUs (AMD EPYC, Intel Xeon).", "PBEsol relaxation under constant forces in VASP, 4 runs (20 atoms): 137 to 232 s each on 16 vCPUs (AMD EPYC, Intel Xeon).", "LDA relaxation in VASP, 4 runs (20 atoms): 209 to 500 s each on 16 vCPUs (AMD EPYC, Intel Xeon).", "LDA forces on displaced atoms in VASP, 2 runs (20 atoms): 431 to 559 s each on 16 vCPUs (AMD EPYC).", "LDA permittivity and Born charges by perturbation theory in VASP, 2 runs (20 atoms): 540 to 672 s each on 16 vCPUs (AMD EPYC).", "LDA relaxation under constant forces in VASP, 4 runs (20 atoms): 206 to 724 s each on 16 vCPUs (AMD EPYC).", "r²SCAN+rVV10 levels on a fine mesh in VASP (20 atoms): 430 s on 16 vCPUs (AMD EPYC).", "PBEsol levels on a fine mesh in VASP, 3 runs (20 atoms): 148 to 246 s each on 16 vCPUs (AMD EPYC, Intel Xeon).", "LDA levels on a fine mesh in VASP (20 atoms): 155 s on 16 vCPUs (AMD EPYC).", "HSE06 single point in VASP, 2 runs (20 atoms): 338 to 378 s each on 32 vCPUs (AMD EPYC).", "dielectric-dependent hybrid single point in VASP (20 atoms): 310 s on 32 vCPUs (Intel Xeon)."]}